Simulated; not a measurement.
{"formula": "BiZrTaO6", "space_group": "P-31c", "property": "refractive index and optical absorption", "method": {"name": "r²SCAN by independent particles, moved to HSE06's gap, without excitons, local fields, phonons or spin–orbit coupling", "program": "dft", "known_error": "In our tests on 54 crystals with direct gaps over 1.2 eV, it missed the refractive index measured below the gap by 3% on average, while Abbe numbers were about a quarter too high, and absorption near the edge was often only half the measured."}, "notes": ["If p, d or f levels of Bi form a band edge, spin–orbit coupling mixes them, which can shrink the spread between polarisations.", "The onsets share the error of HSE06's gap. In our tests on 25 oxides of early transition metals to which it gave 2 to 4 eV, HSE06 missed the measured gap, mostly an edge of absorption, by 0.4 eV on average, and was usually too wide.", "The remaining notes are on the crystal's structure and ground state.", "With spin–orbit coupling a gap in r²SCAN is usually too narrow, so it needn't be nearer the real one than the gap without."], "caution": "Some of these results are doubtful; see the notes after them.", "values": {"refractive_index_at_long_wavelengths": 2.22, "electronic_permittivity": 4.95, "refractive_index_at_589_nm": 2.3, "refractive_index_at_589_nm_by_polarisation": {"across c": 2.32, "along c": 2.25}, "birefringence_at_long_wavelengths": 0.071, "birefringence_at_589_nm": 0.068, "abbe_number": 23, "onset_of_direct_absorption_at_1_per_μm_eV": 4.1, "onset_above_band_gap_eV": 0.59, "onset_of_direct_absorption_at_10_per_μm_eV": 4.66, "direct_absorption_at_589_nm_per_μm": 0, "efficiency_of_an_ideal_solar_cell_0.5_μm_thick_by_direct_absorption_percent": 0.0}, "structure": {"cell": {"a": 5.421, "c": 9.769}, "sites": [["Bi", "2b", 0, 0, 0], ["Zr", "2c", "1/3", "2/3", 0.25], ["Ta", "2d", "2/3", "1/3", 0.25], ["O", "12i", 0.0146, 0.3706, 0.639]], "relaxed_in": "r²SCAN", "starting_structure": "a calculated one from the Alexandria database"}, "ground_state": {"method": "r²SCAN", "program": "dft", "energy_above_hull_meV_per_atom": 77, "magnetic_order": "none"}, "notes_on_the_results": {"notes": ["Every transition is moved up by 0.75 eV, which makes the least direct gap 4.03 eV, as in HSE06. The band gap in HSE06 is 3.50 eV, and without phonons nothing is absorbed between the two.", "The transition across r²SCAN's least direct gap, at Γ, is allowed: its Kane energy 2|p|²/m is 1.34 eV, as a mean over polarisations (2.0 across c and 0.00 along c). That is summed over the 2 transitions within about 0.03 eV of the lowest.", "Some polarisation reaches 1 per μm at 4.07 eV, and at 4.37 eV all of them do, a spread of 0.30 eV. By axis, it is first reached at 4.07 eV across c and 4.37 eV along c.", "Up to 11 eV, the mean ε₂, smoothed, has peaks of 5.1 at 5.0 eV and 7.9 at 7.4 eV.", "Spin–orbit coupling, which is left out, narrows the least direct gap by 0.89 eV, and may move the onsets by as much. A solar cell's efficiency could be far from this one.", "The remaining notes are on the crystal's structure and ground state.", "Without spin–orbit coupling, a wide gap in r²SCAN of an oxide of Bi is typically within about 10% of the measured edge of absorption."]}, "run_times": {"this_property": ["HSE06 single point (18 atoms, 48 k-points): 16 s on 16 vCPUs (AMD EPYC).", "r²SCAN single point with independent-particle optics, 2 runs (18 atoms, 75 k-points): 11 s (1 k-point for the optics, 49 empty bands) and 7.7 min (74 empty bands) on 4 vCPUs (AMD EPYC).", "Together these used 36 vCPU-minutes."]}}